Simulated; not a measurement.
{"formula": "KLaFe(CN)6", "space_group": "P-31c", "property": "elastic stiffness", "method": {"name": "r²SCAN, from the stresses under strains of about 1% with the atoms relaxed, at 0 K", "program": "dft", "known_error": "In our tests of r²SCAN on semiconductors and insulators without moments, the bulk modulus was typically 6% from the measured one (167 crystals), and the shear modulus 4%, mostly too high (57)."}, "notes": ["The constants are the independent ones, in Voigt's notation, with x along a and y in the plane of a and b.", "The first three moduli are a polycrystal's, as Hill's means of Reuss's and Voigt's bounds, and they give the sound speeds and the Debye temperature. The hydrostatic bulk modulus is a single crystal's, in the limit of zero pressure. The minimum conductivity is Cahill's estimate of what vibrations alone would carry in the same solid fully disordered, at high temperature, and isn't the crystal's.", "An elastically stable crystal can still have unstable vibrations.", "The remaining notes are on the crystal's structure and ground state.", "The gap in r²SCAN is typically 20 to 30% too narrow, by our tests."], "values": {"bulk_modulus_GPa": 30.6, "shear_modulus_GPa": 11.8, "young_modulus_GPa": 31.3, "poisson_ratio": 0.33, "elastically_stable": true, "elastic_constants_GPa": {"C11": 43.9, "C12": 26.6, "C13": 25.3, "C33": 35.4, "C44": 21.0, "C15": 1.6}, "density_g_per_cm3": 2.36, "hydrostatic_bulk_modulus_GPa": 30.3, "bulk_modulus_bounds_GPa": [30.3, 30.8], "shear_modulus_bounds_GPa": [10.4, 13.2], "universal_anisotropy_index": 1.4, "bulk_over_shear_modulus": 2.6, "young_moduli_along_x_y_z_GPa": [22.8, 22.8, 17.2], "linear_compressibilities_along_x_y_z_per_TPa": [8.31, 8.31, 16.4], "longitudinal_sound_speed_km_per_s": 4.43, "transverse_sound_speed_km_per_s": 2.23, "mean_sound_speed_km_per_s": 2.5, "debye_temperature_K": 283, "minimum_lattice_thermal_conductivity_W_per_m_K": 0.71}, "structure": {"cell": {"a": 7.164, "c": 12.322}, "sites": [["K", "2c", "1/3", "2/3", 0.25], ["La", "2d", "2/3", "1/3", 0.25], ["Fe", "2b", 0, 0, 0], ["C", "12i", 0.0225, 0.2246, 0.5871], ["N", "12i", 0.038, 0.3666, 0.6411]], "relaxed_in": "r²SCAN", "starting_structure": "a measured one from the Crystallography Open Database"}, "ground_state": {"method": "r²SCAN", "program": "dft", "energy_above_hull_meV_per_atom": 131, "magnetic_order": "none"}, "run_times": {"this_property": ["r²SCAN relaxation in a fixed cell for the elastic constants, 5 runs (30 atoms, 48 k-points): from 9 s (1 step) to 27 s (5 steps) on 16 vCPUs (AMD EPYC), summing to 1.8 min."]}}